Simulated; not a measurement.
{"formula": "Er3Cu4Sn4", "space_group": "C2/m", "property": "relaxed structure and formation energy", "method": {"name": "r²SCAN", "program": "our DFT code", "known_error": "On compounds of trivalent lanthanides with 4f in the core in our tests, it missed measured volumes by 1.5% and five formation enthalpies by 0.1 eV per atom on average. Its competing phases and elements may have used one too. Put on one zero, their energies agreed within 0.13 meV per atom in nine of ten, but about one magnetic run in fifty ended in another state."}, "notes": ["A learned potential took the relaxation's first steps, and DFT finished it. No distortion of lower symmetry was looked for, except any that an order of spins or orbitals brings, so the crystal may be unstable against one.", "The values with spin–orbit coupling rest on a further run, with no atom moved. All the others leave it out. The coupling's change in the states at the Fermi level is from a coarse mesh of k-points, which in our tests left it up to 0.06 per eV per atom off.", "The hull is built from a list of measured and predicted phases of these elements, in the same method. Most of those were relaxed by a learned potential and then loosely by DFT, which in a few left the potential's cell as it was.", "The states at the Fermi level are averaged over about 0.1 eV.", "A label such as Er1 counts that element's sites, in the structure's order.", "The formation energy is relative to hcp Er (taken without spin, though weak 5d moments would lower it by about 20 meV per atom), fcc Cu and grey Sn.", "Er is calculated as trivalent, with its 4f electrons held in the core, so their moment and levels are left out. Its PAW file is pslibrary's, regenerated with an added f projector that was set by agreement with VASP.", "Holding 4f in the core leaves false steps in formation energy from one lanthanide to the next. The energy above the hull mostly cancels these steps. r²SCAN puts grey tin, the reference for Sn, about 0.1 eV per atom too far below white tin, the metal (against the real difference in Mehl et al., arXiv:2010.07168). So a metal's formation energy can be about 0.1 eV too high for each Sn atom, as our fit to measured intermetallics also finds, with a wide scatter. That changes its energy above the hull only where elemental Sn is a competing phase. A frozen 4f shell overstates the lanthanides' contraction. In our r²SCAN tests against measured cells, insulators' volumes were typically 2% too large with Pr or Nd and 1 to 2% too small with Dy to Tm, against 0.5% too large with Y, La or Lu.", "Its values with spin–orbit coupling are our DFT code's without it, plus the changes that VASP finds in r²SCAN, since our DFT code can't add it with our PAW files that hold 4f electrons in the core."], "values": {"formation_energy_eV_per_atom": -0.544, "energy_above_hull_meV_per_atom": 17, "band_gap_eV": 0.0, "states_at_fermi_level_per_eV_per_atom": 0.21, "unenhanced_sommerfeld_coefficient_mJ_per_K2_per_mol_of_atoms": 0.48, "density_g_per_cm3": 9.25, "volume_Å3_per_atom": 20.08, "magnetic_order_without_4f_moments": "none", "formation_energy_with_spin_orbit_eV_per_atom": -0.542, "band_gap_with_spin_orbit_eV": 0.0, "states_at_fermi_level_with_spin_orbit_per_eV_per_atom": 0.21, "dimensions_of_bonding": 3, "is_polar": false, "nearest_neighbours_Å": {"Cu–Sn": 2.59, "Cu–Cu": 2.61, "Er–Sn": 3.01, "Er–Cu": 3.03}, "neighbours": {"Er1": "6 Sn (4 at 3.01 and 2 at 3.16 Å), 8 Cu (4 at 3.40 and 4 at 3.74 Å) and 2 Er at 3.83 Å", "Er2": "6 Cu at 3.03 to 3.29 Å, 7 Sn at 3.12 to 3.47 Å and 2 Er at 3.80 and 3.83 Å [1 more Sn at 3.89 Å]", "Cu1": "3 Cu (1 at 2.61 and 2 at 3.01 Å), 4 Sn (1 at 2.62, 1 at 2.67 and 2 at 2.69 Å) and 3 Er (1 at 3.03 and 2 at 3.22 Å)", "Cu2": "4 Sn (1 at 2.59, 2 at 2.61 and 1 at 2.75 Å), 1 Cu at 2.61 Å and 5 Er (2 at 3.08, 1 at 3.29 and 2 at 3.40 Å)", "Sn1": "6 Cu at 2.61 to 2.75 Å and 4 Er (2 at 3.12, 1 at 3.16 and 1 at 3.47 Å) [1 more Er at 3.89 Å]", "Sn2": "2 Cu at 2.59 and 2.62 Å, 1 Sn at 2.82 Å and 6 Er (2 at 3.01, 2 at 3.20 and 2 at 3.27 Å)"}, "lowest_mixture_of_other_formulas": [{"formula": "ErCuSn", "space_group": "F-43m", "share_of_atoms": 0.818, "formation_energy_eV_per_atom": -0.685, "structure_is_by_analogy": true}, {"formula": "Cu", "share_of_atoms": 0.091}, {"formula": "Sn", "share_of_atoms": 0.091}], "energy_above_that_mixture_meV_per_atom": 17}, "structure": {"cell": {"a": 16.008, "b": 4.399, "c": 6.91, "beta": 114.83}, "sites": [["Er", "2a", 0, 0, 0], ["Er", "4i", 0.1306, 0, 0.6464], ["Cu", "4i", 0.3151, 0, 0.6204], ["Cu", "4i", 0.3423, 0, 0.0207], ["Sn", "4i", 0.2173, 0, 0.1983], ["Sn", "4i", 0.4892, 0, 0.6923]], "relaxed_in": "r²SCAN", "before_relaxation": {"source": "a calculated one from the Materials Project", "space_group": "C2/m", "cell": {"a": 16.02, "b": 4.403, "c": 6.898, "beta": 114.68}, "sites": [["Er", "2a", 0, 0, 0], ["Er", "4i", 0.1308, 0, 0.6445], ["Cu", "4i", 0.3162, 0, 0.6229], ["Cu", "4i", 0.342, 0, 0.0215], ["Sn", "4i", 0.2175, 0, 0.1994], ["Sn", "4i", 0.4897, 0, 0.6927]]}}, "measured": ["The measured magnetic order is antiferromagnetic, with an incommensurate modulation on one of two Er sites, at 1.4 K, by neutron diffraction, on a powder (Baran et al., 2021). The calculation holds the 4f electrons of Er in the core, and so leaves out their moments.", "The measured ordered moment of its Er atoms is 8.91 μB, on the site with the larger moment, at 1.4 K, by neutron diffraction, on a powder (Baran et al., 2021). The calculation holds the 4f electrons of Er in the core, and so leaves out their moments.", "The measured Néel temperature is 5.8 K, from the magnetic susceptibility, for one Er site, the other ordering near 2 K (quoted by Baran et al., Acta Crystallographica Section B, 2021). The calculation holds the 4f electrons of Er in the core, and so leaves out their moments.", "A real order can be non-collinear, or repeat over a longer distance than any of the few arrangements that are calculated.", "An ordered moment that is measured by neutrons includes the orbital part, and in an antiferromagnet is lowered by zero-point fluctuations of the spins, while a calculated one is the spin within a sphere."], "notes_on_the_results": {"notes": ["Another structure of this formula, one from the Materials Project in space group Immm, lies 1 meV per atom above the crystal, which counts as a tie, and has nearly the same volume.", "The relaxed crystal is itself among the listed phases, one from the Materials Project, and the Materials Project or the COD lists a sample in its space group.", "No lower state came from starting with parallel spins."]}, "run_times": {"relaxation_and_ground_state": ["The learned potential PET-OMat, first guess at the structure, which DFT may not use (11 atoms): 21 s on 4 vCPUs (Intel Xeon).", "Our DFT code, r²SCAN single point, 2 runs (11 atoms): 16 s (160 k-points, light settings) and 19 s (48 k-points, spin-polarised) on 4 vCPUs (AMD EPYC).", "Our DFT code, r²SCAN single point, 3 runs (11 atoms): from 11 s (160 k-points, spin-polarised, light settings) to 15 s (432 k-points) on 16 vCPUs (AMD EPYC), summing to 39 s.", "Our DFT code, r²SCAN relaxation (11 atoms, 200 k-points, 6 steps): 14 s on 16 vCPUs (AMD EPYC).", "Our DFT code, r²SCAN single point with band energies (11 atoms, 192 k-points, bands at 282 k-points): 23 s on 16 vCPUs (AMD EPYC)."]}}